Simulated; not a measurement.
{"formula": "ScTiGa2", "space_group": "P4/mmm", "property": "electric field gradients and quadrupole couplings", "method": {"name": "r²SCAN", "program": "dft", "known_error": "In our tests on 74 crystals, none a known magnet or with a U, 83 quadrupole couplings lay typically 10% from the measured ones, but small ones can be far off, and in four salts with nearly degenerate d orbitals Fe's Mössbauer splittings were mostly 1.6 to 3 times too large."}, "notes": ["The gradients are for atoms at rest. Vzz is the tensor's principal value of largest size. A coupling is the size of eQVzz/h, for the isotope's tabulated quadrupole moment Q (Stone, IAEA, INDC(NDS)-0833, 2021).", "The gradients are those of the magnetic state, whose order, uneven filling of the orbitals or slight distortion can give a site a gradient or an asymmetry that the structure's symmetry forbids. Where it makes a site's atoms differ, the largest is given. An NQR line leaves out the hyperfine field of that order, which would split it.", "The remaining notes are on the crystal's structure and ground state.", "r²SCAN can give a metal moments that are too large, or that the real one lacks, and can choose the wrong order."], "caution": "Some of these results are doubtful; see the notes after them.", "structure": {"cell": {"a": 4.094, "c": 4.1}, "sites": [["Sc", "1a", 0, 0, 0], ["Ti", "1c", 0.5, 0.5, 0], ["Ga", "2e", 0, 0.5, 0.5]], "relaxed_in": "r²SCAN", "starting_structure": "a calculated one from the Alexandria database"}, "values": {"sites": {"Sc": {"Vzz_1e21_V_per_m2": 0.31, "asymmetry": 0.0, "isotope": "45Sc", "quadrupole_coupling_size_MHz": 1.63, "highest_NQR_line_MHz": 0.35}, "Ti": {"Vzz_1e21_V_per_m2": -0.34, "asymmetry": 0.0, "isotope": "49Ti", "quadrupole_coupling_size_MHz": 2.06, "highest_NQR_line_MHz": 0.441}, "Ga": {"Vzz_1e21_V_per_m2": -9.56, "asymmetry": 0.02, "Vzz_axis": "along c", "isotope": "69Ga", "quadrupole_coupling_size_MHz": 39.5, "highest_NQR_line_MHz": 19.8}}}, "ground_state": {"method": "r²SCAN", "program": "dft", "energy_above_hull_meV_per_atom": 48, "magnetic_order": "antiferromagnetic"}, "notes_on_the_results": {"notes": ["By Löwdin's projections, Ga's p orbital along the axis of Vzz holds 1.04 electrons, and the two across it 0.74 each on average. These counts move charge from anions to cations, so they compare only between sites with like neighbours, and to about 0.03 electron. In our tests such counts followed large changes of a gradient, but not always those of about 10%.", "At Sc and Ti, a coarser mesh of k-points may change the gradient by up to a quarter, or by 0.04 × 10²¹ V/m² where it is small."]}, "run_times": {"this_property": ["r²SCAN single point with electric field gradients, 2 runs (8 atoms, spin-polarised): 15 s (1,352 k-points) and 25 s (2,744 k-points) on 16 vCPUs (AMD EPYC).", "r²SCAN single point (8 atoms, 648 k-points, spin-polarised): 81 s on 4 vCPUs (Intel Xeon).", "Together these used 16 vCPU-minutes."]}}